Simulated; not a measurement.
{"title": "Dissociative adsorption, on bare InP(110): HfCl₄ dissociates at its bond to Cl", "sort": "dissociative adsorption", "process": "Steps of this sort occur in chemical vapour and atomic layer deposition. These molecules and this surface are one of many combinations that were calculated for comparison, and need not be a working process.", "equation": "HfCl₄ → HfCl₃* + Cl*", "notation": "A star marks what is bound to the surface.", "surface": "bare InP(110)", "molecules": ["HfCl₄, hafnium tetrachloride"], "series": [{"series": "on several surfaces: HfCl₄ dissociates at its bond to Cl", "what_changes": "the surface", "here": "bare InP(110)"}, {"series": "on bare InP(110): MCl₄ dissociates at its bond to Cl", "what_changes": "the central atom M", "here": "Hf"}, {"series": "on bare InP(110): HfL₄ dissociates at its bond to L", "what_changes": "the ligand L", "here": "Cl"}], "method": {"slab": "The slab was cut from the bulk crystal, with 5 atomic layers and a bare, relaxed back. The lowest 2 are held. The cell has r²SCAN+rVV10's own lattice constants. For this record DFT relaxed all but the 24 held atoms of the slab's 60 (In₃₀P₃₀), in a periodic cell of 12.49 by 11.77 Å at 90° (1.47 nm²) that is 25 Å high.", "dft": "Plane-wave PAW DFT in our DFT code, with a cutoff of 510 eV (around which the plane waves fade out), a 2×2 mesh of k-points shifted from Γ by 0.5 and 0.5 of a step, Gaussian smearing of 0.01 eV and a dipole correction. Each gas is one molecule in a box, at the same cutoff. Structures were converged on r²SCAN+rVV10's own forces, to 0.03 eV/Å unless a doubt says otherwise, by our optimiser, in which a learned potential only chooses the next point. Each energy is then a single point with a search for lower electronic states, magnetic ones included. The values in HSE06-D3(BJ), rev-vdW-DF2, RPBE and ωB97M-V are such single points on r²SCAN+rVV10's structures, and not those methods' own minima or saddles. RPBE has no dispersion term, so can put a state that dispersion binds, as it does a large adsorbed molecule, far too high.", "search": "Paths were searched with the potential PET-MAD (PET-MAD-S 1.6, learned from r²SCAN without spin), with D3(BJ) added. From 4 choices of reacting atoms it relaxed 199 poses with the bonds half made, tried to climb from 11 of them to saddles, and drove the bonds from 20 other starts, and found 24 paths, repeats included. The choices were of these sorts: with the molecule's Hf brought to a P atom bonded to three In, and its Cl to an In atom bonded to three P, across the bond between those; with the molecule's Hf brought to a P atom bonded to four In, and its Cl to an In atom bonded to three P, across the bond between those. A second learned potential made 129 further searches for saddles and relaxed 200 poses of the adsorbed gas. 5 of the lowest paths were then tried in DFT. The record gives one that runs downhill from the gas if there is one, and otherwise the lowest, preferring those without side reactions. Each saddle has a negative curvature in DFT, and was followed down on both sides. A lower path, or another reaction altogether, may exist. Any barrier between the gas and the path's start wasn't searched for in DFT.", "zero_point_terms": "They are harmonic, from the vibrations of 11 atoms at and around the reacting bonds, with all the others held. Each is for r²SCAN+rVV10's own states, and needn't suit a method whose value is between others.", "warnings": "The optimiser's points go through the program's interface for dynamics, which can warn of a trajectory's energy whenever the search jumps to an unrelated structure. A real change of electronic state at a given structure shows against its single point, and is then listed as a doubt."}, "known_errors": ["This sort of step missed our check against measurements. Against 2 measured activation energies of water's and methanol's sticking on Si(001), with zero-point terms added, r²SCAN+rVV10 was off by 0.45 eV on average (123% of their mean size), and too low in each. On the same structures the error was 0.27 eV (74%) in HSE06-D3(BJ), 0.33 eV (92%) in rev-vdW-DF2, 0.15 eV (40%) in RPBE. An apparent activation energy of sticking is only a rough measure of the saddle's energy from the gas. No precursor was checked.", "In 97 random steps of this kind, searched with one potential, a second search with twice the tries found a path more than 0.1 eV lower, or one with no barrier, in 16, where barriers averaged 0.9 eV. Three slower ones hadn't ended, and neither search can find a mechanism that wasn't among its routes.", "On our structures, mostly of non-metals, VASP's single points repeated 133 of r²SCAN+rVV10's barriers to 0.008 eV on average (1% of their mean size), and 159 reaction energies to 0.012 eV (1%). A finer k-mesh moved such values by under 0.01 eV on average (under 1%), and by 0.17 eV at most.", "Energies are electronic ones, extrapolated to no smearing, with no zero-point, thermal or entropy terms and no spin–orbit coupling. They hold for this slab and coverage, and the slab's size wasn't varied for this case."], "reacting_bonds": {"site_and_mechanism": "with the molecule's Hf brought to a P atom bonded to three In, and its Cl to an In atom bonded to three P, across the bond between those", "bonds_to_form": ["Hf61–P60", "Cl62–In50"], "bonds_to_break": ["Hf61–Cl62"], "bonds_free_to_break_or_stay": ["P60–In50"]}, "outcome": "One saddle was found on the path.", "values": [{"quantity": "barrier", "definition": "The energy of the saddle less that of the path's start.", "eV": {"r²SCAN+rVV10": 0.5, "HSE06-D3(BJ)": 0.46, "rev-vdW-DF2": 0.48, "RPBE": 0.41, "ωB97M-V": 0.5}, "agreement": "The slab's 4 methods with dispersion span 0.04 eV, or 8% of r²SCAN+rVV10's value.", "zero_point_term_to_add_eV": {"r²SCAN+rVV10": 0.0}}, {"quantity": "saddle's energy from the gas", "definition": "The energy of the saddle less that of the reactants apart. It's negative where the saddle lies below the gas's level.", "eV": {"r²SCAN+rVV10": -0.98, "HSE06-D3(BJ)": -1.3, "rev-vdW-DF2": -0.72, "RPBE": 0.35, "ωB97M-V": -1.08}, "agreement": "The slab's 4 methods with dispersion agree on the sign, and span 0.58 eV, or 59% of r²SCAN+rVV10's value. RPBE, without dispersion, has the opposite sign to r²SCAN+rVV10.", "zero_point_term_to_add_eV": {"r²SCAN+rVV10": 0.01}}, {"quantity": "reverse barrier", "definition": "The energy of the saddle less that of the path's end.", "eV": {"r²SCAN+rVV10": 0.09, "HSE06-D3(BJ)": 0.1, "rev-vdW-DF2": 0.09, "RPBE": 0.05, "ωB97M-V": 0.08}, "agreement": "The slab's 4 methods with dispersion span 0.02 eV.", "zero_point_term_to_add_eV": {"r²SCAN+rVV10": 0.0}}, {"quantity": "adsorption energy", "definition": "The energy of the path's start less that of the reactants apart. It's negative where the gas binds, before it reacts. Only places near the reacting sites were searched.", "eV": {"r²SCAN+rVV10": -1.48, "HSE06-D3(BJ)": -1.76, "rev-vdW-DF2": -1.2, "RPBE": -0.06, "ωB97M-V": -1.58}, "agreement": "The slab's 4 methods with dispersion agree on the sign, and span 0.56 eV, or 38% of r²SCAN+rVV10's value. RPBE, without dispersion, has the same sign as r²SCAN+rVV10.", "zero_point_term_to_add_eV": {"r²SCAN+rVV10": 0.02}}, {"quantity": "reaction energy", "definition": "The energy of the path's end less that of the reactants apart. It's negative where the step releases energy. The product is the minimum in which this path ends, and may not be the lowest.", "eV": {"r²SCAN+rVV10": -1.07, "HSE06-D3(BJ)": -1.39, "rev-vdW-DF2": -0.82, "RPBE": 0.3, "ωB97M-V": -1.16}, "agreement": "The slab's 4 methods with dispersion agree on the sign, and span 0.57 eV, or 53% of r²SCAN+rVV10's value. RPBE, without dispersion, has the opposite sign to r²SCAN+rVV10.", "zero_point_term_to_add_eV": {"r²SCAN+rVV10": 0.02}}], "rate_constants": {"about": "log₁₀ of rates in s⁻¹ over one saddle at one site, by harmonic transition-state theory. Each takes its method's energies, and r²SCAN+rVV10's quantum vibrations of the atoms that the zero-point terms cover, with those under 50 cm⁻¹ raised to that. The spread is that of the methods with dispersion. It isn't the whole error, since tunnelling, other paths, anharmonic motion and the other atoms' entropy are left out. None is given where a barrier is too low for the theory, or from a molecule that the method binds by under 3kT. They haven't been checked against measurements, and aren't rates of growth or etching.", "tables": [{"of": "From the path's start over the saddle. The molecule can desorb instead, so this doesn't rank gases by how readily they react.", "rates": [{"celsius": 100, "log10_per_second": {"r²SCAN+rVV10": 6.0, "HSE06-D3(BJ)": 6.5, "rev-vdW-DF2": 6.3, "RPBE": null, "ωB97M-V": 5.9}, "spread_in_decades": 0.6}, {"celsius": 200, "log10_per_second": {"r²SCAN+rVV10": 7.4, "HSE06-D3(BJ)": 7.8, "rev-vdW-DF2": 7.6, "RPBE": null, "ωB97M-V": 7.4}, "spread_in_decades": 0.4}, {"celsius": 300, "log10_per_second": {"r²SCAN+rVV10": 8.3, "HSE06-D3(BJ)": 8.7, "rev-vdW-DF2": 8.5, "RPBE": null, "ωB97M-V": 8.3}, "spread_in_decades": 0.4}, {"celsius": 400, "log10_per_second": {"r²SCAN+rVV10": 9.0, "HSE06-D3(BJ)": 9.3, "rev-vdW-DF2": 9.1, "RPBE": null, "ωB97M-V": 9.0}, "spread_in_decades": 0.3}]}, {"of": "Backwards from the path's end over the saddle.", "rates": [{"celsius": 100, "log10_per_second": {"r²SCAN+rVV10": 10.8, "HSE06-D3(BJ)": 10.7, "rev-vdW-DF2": 10.8, "RPBE": 11.3, "ωB97M-V": 11.0}, "spread_in_decades": 0.3}, {"celsius": 200, "log10_per_second": {"r²SCAN+rVV10": 11.1, "HSE06-D3(BJ)": 11.0, "rev-vdW-DF2": 11.0, "RPBE": 11.4, "ωB97M-V": 11.2}, "spread_in_decades": 0.2}, {"celsius": 300, "log10_per_second": {"r²SCAN+rVV10": 11.2, "HSE06-D3(BJ)": 11.2, "rev-vdW-DF2": 11.2, "RPBE": 11.5, "ωB97M-V": 11.3}, "spread_in_decades": 0.1}, {"celsius": 400, "log10_per_second": {"r²SCAN+rVV10": 11.4, "HSE06-D3(BJ)": 11.3, "rev-vdW-DF2": 11.3, "RPBE": 11.6, "ωB97M-V": 11.4}, "spread_in_decades": 0.1}]}]}, "notes": ["A separate search over sites and conformers found no product of this equation alone that lies more than 0.05 eV below this path's."], "states": {"about": "All of these are r²SCAN+rVV10's, unless a key names another method. An atom's number is its place in the cell, and a bonded neighbour is any atom within about 1.3 times the sum of the covalent radii, which at a saddle can be a mere contact. Energies count from the surface before the step, with any arriving gas far away. An imaginary wavenumber is from DFT's curvature along a direction that the optimiser's model gave, so its size is a lower limit. A slab's gap and edges are those of the whole thin slab at its k-points, surface states and underside included, so they aren't the material's own. Those points omit Γ, so they can overstate even the slab's gap, and serve only to compare states. Where a molecule has no bound empty level, its LUMO is a state of its box. The dipole is the whole cell's, and is positive where its positive end is on top.", "in_order": [{"state": "the surface before the step", "is": "a minimum", "lengths_Å": {"P60–In50": 2.51}, "bonded_neighbours_Å": {"In50": "P60 2.51, P56 2.51, P44 2.52", "P60": "In50 2.51, In54 2.51, In37 2.57"}, "bader_charges_e": {"In50": 0.87, "P60": -0.82}, "gap_eV": {"r²SCAN+rVV10": 1.87, "HSE06-D3(BJ)": 2.25}, "band_edges_from_the_vacuum_eV": {"r²SCAN+rVV10": {"highest_filled": -5.66, "lowest_empty": -3.79}, "HSE06-D3(BJ)": {"highest_filled": -5.86, "lowest_empty": -3.61}}, "dipole_e_Å": 0.0}, {"state": "the arriving gas", "is": "a molecule of HfCl₄", "lengths_Å": {"Hf61–Cl62": 2.3}, "bonded_neighbours_Å": {"Hf61": "Cl65 2.30, Cl62 2.30, Cl64 2.30, Cl63 2.30", "Cl62": "Hf61 2.30"}, "bader_charges_e": {"Hf61": 2.39, "Cl62": -0.6}, "homo_lumo_gap_eV": {"r²SCAN+rVV10": 5.88, "HSE06-D3(BJ)": 6.82}}, {"state": "the path's start", "is": "a minimum", "energy_eV": -1.48, "lengths_Å": {"Hf61–P60": 2.6, "Cl62–In50": 3.2, "Hf61–Cl62": 2.39, "P60–In50": 2.55}, "bonded_neighbours_Å": {"In50": "P56 2.48, P44 2.51, P60 2.55", "P60": "In54 2.55, In50 2.55, In37 2.60, Hf61 2.60", "Hf61": "Cl64 2.32, Cl65 2.38, Cl62 2.39, Cl63 2.49, P60 2.60", "Cl62": "Hf61 2.39"}, "bader_charges_e": {"In50": 0.95, "P60": -1.1, "Hf61": 2.35, "Cl62": -0.65, "sum over the atoms from the gas": -0.23}, "gap_eV": {"r²SCAN+rVV10": 1.91, "HSE06-D3(BJ)": 2.3}, "dipole_e_Å": -0.34, "other_bonds_since_the_reactants": "In49–Cl65 and In53–Cl63 formed"}, {"state": "the saddle", "is": "a saddle", "energy_eV": -0.98, "lengths_Å": {"Hf61–P60": 2.49, "Cl62–In50": 2.41, "Hf61–Cl62": 3.67, "P60–In50": 2.65}, "angles_deg": {"Cl62–Hf61–P60": 67, "In50–P60–Hf61": 103, "Hf61–Cl62–In50": 79, "P60–In50–Cl62": 89}, "imaginary_wavenumber_per_cm": 61, "bonded_neighbours_Å": {"In50": "Cl62 2.41, P56 2.51, P44 2.54, P60 2.65", "P60": "Hf61 2.49, In54 2.55, In37 2.57, In50 2.65", "Hf61": "Cl64 2.30, Cl65 2.33, Cl63 2.34, P60 2.49", "Cl62": "In50 2.41"}, "bader_charges_e": {"In50": 1.11, "P60": -1.16, "Hf61": 2.28, "Cl62": -0.65, "sum over the atoms from the gas": -0.22}, "gap_eV": {"r²SCAN+rVV10": 1.88, "HSE06-D3(BJ)": 2.28}, "dipole_e_Å": -0.24, "other_bonds_since_the_reactants": "In53–Cl63 formed"}, {"state": "the path's end", "is": "a minimum", "energy_eV": -1.07, "lengths_Å": {"Hf61–P60": 2.48, "Cl62–In50": 2.38, "Hf61–Cl62": 4.67, "P60–In50": 2.68}, "bonded_neighbours_Å": {"In50": "Cl62 2.38, P56 2.52, P44 2.54, P60 2.68", "P60": "Hf61 2.48, In54 2.57, In37 2.61, In50 2.68", "Hf61": "Cl64 2.28, Cl65 2.34, Cl63 2.34, P60 2.48", "Cl62": "In50 2.38"}, "bader_charges_e": {"In50": 1.12, "P60": -1.16, "Hf61": 2.25, "Cl62": -0.64, "sum over the atoms from the gas": -0.23}, "gap_eV": {"r²SCAN+rVV10": 1.84, "HSE06-D3(BJ)": 2.25}, "dipole_e_Å": -0.13, "other_bonds_since_the_reactants": "In49–Cl65 and In53–Cl63 formed"}]}, "structures": {"about": "Positions in Å of the reacting groups and the atoms that hold them, with the vacuum along +z. The slab is periodic in its plane, so two bonded atoms may be printed a cell apart. The minima and saddles are r²SCAN+rVV10's.", "the path's start": "In37 2.05 8.92 12.42; P44 4.18 4.39 12.48; In49 4.14 12.11 14.30; In50 4.29 6.23 14.19; In53 0.06 12.07 14.29; In54 -0.20 6.21 14.09; P56 6.29 7.59 14.77; P60 2.03 7.37 14.50; Hf61 2.29 8.61 16.77; Cl62 3.86 6.88 17.29; Cl63 0.42 10.10 16.10; Cl64 1.06 8.14 18.68; Cl65 3.91 10.36 16.61", "the saddle": "In37 2.07 8.93 12.36; P44 4.18 4.42 12.52; In49 4.16 12.13 14.24; In50 4.34 6.04 14.47; In53 0.03 12.14 14.21; In54 -0.21 6.18 14.07; P56 6.29 7.60 14.78; P60 2.04 7.34 14.39; Hf61 2.04 8.58 16.55; Cl62 3.81 5.37 16.73; Cl63 0.31 10.14 16.35; Cl64 1.41 7.41 18.43; Cl65 3.96 9.90 16.59", "the path's end": "In37 2.10 8.91 12.39; P44 4.17 4.42 12.46; In49 4.15 12.16 14.23; In50 4.38 5.94 14.49; In53 0.01 12.14 14.17; In54 -0.18 6.21 14.10; P56 6.26 7.57 14.81; P60 2.09 7.34 14.47; Hf61 2.02 8.81 16.46; Cl62 4.02 4.59 16.42; Cl63 0.12 10.18 16.41; Cl64 1.93 7.44 18.29; Cl65 3.94 10.14 16.47"}, "run_times": ["search for the step's paths with the learned potential PET-MAD and D3(BJ) (65 atoms): 1,170 s on 16 vCPUs (AMD EPYC).", "first guesses at the step's saddles with the learned potential PET-MAD and D3(BJ) (65 atoms): 141 s on 16 vCPUs (Intel Xeon).", "searches for saddles and their ends with a learned potential, and not DFT, 3 runs (65 atoms): 4 to 235 s each on one shared H100.", "turning groups about their bonds, with no energies: 2 s on 4 vCPUs (AMD EPYC).", "relaxations with a learned potential, and not DFT, 2 runs (65 atoms): 18 to 34 s each on one shared H100.", "checks of the proposed structures with the learned potential PET-MAD and D3(BJ), 2 runs (65 atoms): 14 to 62 s each on 8 vCPUs (AMD EPYC, Intel Xeon).", "r²SCAN+rVV10 relaxation in our DFT code, with the learned potential PET-MAD choosing the steps, 7 runs (60 to 65 atoms): 54 to 199 s each on 16 vCPUs (AMD EPYC, Intel Xeon).", "r²SCAN+rVV10 single point in our DFT code, with a search for lower electronic states, 10 runs (60 to 65 atoms): 104 to 427 s each on 16 vCPUs (AMD EPYC, Intel Xeon).", "r²SCAN+rVV10 relaxation of a molecule in our DFT code, with the learned potential PET-MAD choosing the steps (5 atoms): 16 s on 8 vCPUs (AMD EPYC).", "r²SCAN+rVV10 single point of a molecule in our DFT code, with a search for lower electronic states (5 atoms): 28 s on 8 vCPUs (AMD EPYC).", "r²SCAN+rVV10 search for saddles and their ends in our DFT code, with the learned potential PET-MAD choosing the steps (65 atoms): 613 s on 16 vCPUs (AMD EPYC).", "search for the lowest product with the learned potential PET-MAD and D3(BJ) (65 atoms): 213 s on 16 vCPUs (AMD EPYC).", "rev-vdW-DF2 single point of a molecule in our DFT code, with a search for lower electronic states (5 atoms): 20 s on 8 vCPUs (AMD EPYC).", "RPBE single point of a molecule in our DFT code, with a search for lower electronic states (5 atoms): 10 s on 8 vCPUs (AMD EPYC).", "HSE06-D3(BJ) single point of a molecule in our DFT code, with a search for lower electronic states (5 atoms): 24 s on 8 vCPUs (AMD EPYC).", "ωB97M-V single point of a molecule in our DFT code, with a search for lower electronic states (5 atoms): 48 s on 8 vCPUs (AMD EPYC).", "rev-vdW-DF2 single point in our DFT code, with a search for lower electronic states (60 atoms): 47 s on 16 vCPUs (AMD EPYC 9R45).", "RPBE single point in our DFT code, with a search for lower electronic states (60 atoms): 50 s on 16 vCPUs (AMD EPYC).", "HSE06-D3(BJ) single point in our DFT code, with a search for lower electronic states (60 atoms): 339 s on 16 vCPUs (AMD EPYC).", "ωB97M-V single point in our DFT code, with a search for lower electronic states (60 atoms): 3,442 s on 16 vCPUs (Intel Xeon).", "rev-vdW-DF2 single points on 3 structures in our DFT code, with a search for lower electronic states (65 atoms): 173 s on 16 vCPUs (AMD EPYC).", "RPBE single points on 3 structures in our DFT code, with a search for lower electronic states (65 atoms): 146 s on 16 vCPUs (AMD EPYC).", "HSE06-D3(BJ) single points on 3 structures in our DFT code, with a search for lower electronic states (65 atoms): 1,769 s on 16 vCPUs (AMD EPYC).", "ωB97M-V single points on 3 structures in our DFT code, with a search for lower electronic states (65 atoms): 7,670 s on 16 vCPUs (AMD EPYC).", "r²SCAN+rVV10 force constants by finite differences in our DFT code, 4 runs (60 to 65 atoms): 471 to 1,037 s each on 16 vCPUs (AMD EPYC).", "r²SCAN+rVV10 force constants by finite differences in our DFT code (5 atoms): 83 s on 8 vCPUs (AMD EPYC)."]}